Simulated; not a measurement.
{"formula": "Tl2BiFeO6", "space_group": "C2/c", "property": "electric field gradients and quadrupole couplings", "method": {"name": "r²SCAN+U (U = 2.5 eV on Fe)", "program": "dft", "known_error": "In our tests on 74 crystals, none a known magnet or with a U, 83 quadrupole couplings lay typically 10% from the measured ones, but small ones can be far off, and in four salts with nearly degenerate d orbitals Fe's Mössbauer splittings were mostly 1.6 to 3 times too large."}, "notes": ["The gradients are for atoms at rest. Vzz is the tensor's principal value of largest size. A coupling is the size of eQVzz/h, for the isotope's tabulated quadrupole moment Q (Stone, IAEA, INDC(NDS)-0833, 2021, and for Bi arXiv:2503.19488). A site's number counts its element's sites in the structure's order. The gradients are calculated with harder PAW data than usual, which can change the gradients at elements other than Bi by about a tenth.", "Spin–orbit coupling is left out, which can move the gradients at and beside Tl and Bi. In our tests it moved some heavy elements' by next to nothing, and Bi's in Bi₂Se₃ by over half.", "The gradients are those of the magnetic state, whose order, uneven filling of the orbitals or slight distortion can give a site a gradient or an asymmetry that the structure's symmetry forbids. Where it makes a site's atoms differ, the largest is given. An NQR line leaves out the hyperfine field of that order, which would split it.", "The remaining notes are on the crystal's structure and ground state.", "In our tests on oxides, the gap in r²SCAN with a U missed measured ones by 0.5 eV on average, and was about as often too wide as too narrow.", "r²SCAN+U can choose the wrong magnetic order, or give one to a crystal that really has none."], "caution": "Some of these results are doubtful; see the notes after them.", "structure": {"cell": {"a": 10.368, "b": 10.114, "c": 5.769, "beta": 94.24}, "sites": [["Tl", "8f", 0.1851, 0.1048, 0.3047], ["Bi", "4e", 0, 0.3975, 0.25], ["Fe", "4e", 0, 0.7808, 0.25], ["O", "8f", 0.0966, 0.2462, 0.0689], ["O", "8f", 0.1124, 0.3651, 0.6073], ["O", "8f", 0.1267, 0.0851, 0.6559]], "relaxed_in": "r²SCAN+U (U = 2.5 eV on Fe)", "starting_structure": "a calculated one from the Alexandria database"}, "values": {"sites": {"Tl": {"Vzz_1e21_V_per_m2": 20.8, "asymmetry": 0.71}, "Bi": {"Vzz_1e21_V_per_m2": -36.7, "asymmetry": 0.52, "Vzz_axis": "along b", "isotope": "209Bi", "quadrupole_coupling_size_MHz": 375, "highest_NQR_line_MHz": 61.1}, "Fe": {"Vzz_1e21_V_per_m2": 1.56, "asymmetry": 0.86}, "O1": {"Vzz_1e21_V_per_m2": -8.84, "asymmetry": 0.67, "isotope": "17O", "quadrupole_coupling_size_MHz": 5.47, "highest_NQR_line_MHz": 1.53}, "O2": {"Vzz_1e21_V_per_m2": 7.97, "asymmetry": 0.62, "isotope": "17O", "quadrupole_coupling_size_MHz": 4.93, "highest_NQR_line_MHz": 1.39}, "O3": {"Vzz_1e21_V_per_m2": -10.7, "asymmetry": 0.28, "isotope": "17O", "quadrupole_coupling_size_MHz": 6.63, "highest_NQR_line_MHz": 1.96}}}, "ground_state": {"method": "r²SCAN+U", "program": "dft", "energy_above_hull_meV_per_atom": 126, "magnetic_order": "antiferromagnetic"}, "notes_on_the_results": {"notes": ["By Löwdin's projections, Bi's p orbital along the axis of Vzz holds 0.63 electrons, and the two across it 0.53 each on average. These counts move charge from anions to cations, so they compare only between sites with like neighbours, and to about 0.03 electron. In our tests an imbalance of under 0.2 electron followed the gradient poorly.", "Where the asymmetry is near 1, Vzz's sign and axis say little."]}, "run_times": {"this_property": ["r²SCAN+U single point with electric field gradients (40 atoms, 64 k-points, spin-polarised, 800 eV cutoff): 5.0 min on 16 vCPUs (Intel Xeon).", "r²SCAN+U single point (40 atoms, 64 k-points, spin-polarised): 1.8 min on 16 vCPUs (Intel Xeon).", "Together these used 1.8 vCPU-hours."]}}